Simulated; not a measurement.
{"formula": "NiS2", "space_group": "Pa-3", "property": "relaxed structure and ground state", "method": {"name": "B3LYP", "program": "dft", "in_general": "The crystal is relaxed with density functional theory in a plane-wave PAW code, using B3LYP, a hybrid functional that was fitted to molecules, with a fifth of exact exchange, with spin. DFT starts from a learned potential's guess (PET-MAD or PET-OMat) where that lies near the starting structure, and from the starting structure too where the guess goes far. A few collinear magnetic orders are tried wherever a moment survives, and the relaxation keeps the starting symmetry unless such an order lowers it. All this is at 0 K, for perfectly ordered crystals, without zero-point energy, spin–orbit coupling, a Hubbard U or long-range dispersion forces. Here r²SCAN relaxes each crystal first and searches its magnetic orders. B3LYP then relaxes it again on a coarser k-mesh, and its energy is corrected to the usual mesh by the change that r²SCAN shows between the two. In HSE06, where we tested it, that leaves an error of about 2 meV per atom in an insulator, and up to 20 in a metal. Where both functionals give a crystal no moments and a gap of over 0.15 eV, and r²SCAN shows that the coarser mesh displaces its structure, that is corrected in the same way.", "caveats": ["Elemental Ni's magnetic order and energy are in doubt, since its d orbitals have several states. In our tests in HSE06, a ferromagnet of lower symmetry lay 0.05 eV per atom below the cubic one that was compared."]}, "notes": ["Elemental Ni's magnetic order and energy are in doubt, since its d orbitals have several states. In our tests in HSE06, a ferromagnet of lower symmetry lay 0.05 eV per atom below the cubic one that was compared."], "caution": "Some of these results are doubtful; see the notes after them.", "structure": {"cell": {"a": 5.853}, "sites": [["Ni", "4a", 0, 0, 0], ["S", "8c", 0.3974, 0.3974, 0.3974]], "relaxed_in": "B3LYP", "starting_structure": "a measured one from the Crystallography Open Database", "before_relaxation": {"space_group": "Pa-3", "cell": {"a": 5.686}, "sites": [["Ni", "4a", 0, 0, 0], ["S", "8c", 0.3948, 0.3948, 0.3948]]}}, "values": {"volume_Å3_per_atom": 16.71, "density_g_per_cm3": 4.07, "formation_energy_eV_per_atom": -0.5, "band_gap_eV": 2.31, "least_direct_gap_eV": 2.52, "magnetic_order": "antiferromagnetic", "net_spin_moment_μB_per_formula_unit": 0.0, "largest_atomic_spin_moment_μB": 1.48}, "measured": ["Measured at 295 K: a = 5.686 Å (Zeitschrift für Kristallographie 186, 213, 1989; COD 9008392). The relaxed volume is 9.1% larger. In the measured cell, the relaxed fractional coordinates put every atom within 0.03 Å of its measured place."], "notes_on_the_results": {"notes": ["Relaxed NiS₂: space group Pa-3, 12 atoms in the primitive cell, 16.71 Å³ per atom, 4.07 g/cm³", "Neighbours: Ni has 6 S at 2.48 Å [NiS₆ octahedron, angles 87 to 93°]. S has 1 S at 2.08 Å and 3 Ni at 2.48 Å.", "Formation energy: −0.500 eV per atom, from ferromagnetic fcc Ni (space group Fm-3m) and orthorhombic S₈ (space group Fddd).", "Magnetism: antiferromagnetic, with no net moment. Spins are opposed in half of the Ni–Ni pairs at 4.14 Å and in all at 5.85 Å. The moments within atomic spheres, whose radii are about 0.4 of each atom's shortest bond and so grow with it, are Ni ±1.48; S ±0.13 and ±0.04 μB. r²SCAN searched the magnetic orders from eight collinear starts, and its best with opposed spins was then relaxed in B3LYP, as were parallel spins. In B3LYP it lies 53 meV per Ni below them. In r²SCAN itself, the best order with opposed spins lies 90 meV per Ni below parallel spins.", "r²SCAN had relaxed the crystal to 15.39 Å³ per atom.", "In our tests HSE06 gave gaps of over 1 eV to several magnetic chalcogenides of V to Ni that may really be metals. So this one's gap may be false too, and its energy and structure are less sure than usual.", "Band gap (B3LYP): 2.31 eV, indirect. The least direct gap is 2.52 eV. That is in the zone of the magnetic cell, which is twice as large as the crystal's primitive cell and folds its bands. On this structure r²SCAN's gap is 0.74 eV, and its least direct gap is 0.97 eV."], "on_the_method": {"caveats": ["In our tests HSE06 gave gaps of over 1 eV to several magnetic chalcogenides of V to Ni that may really be metals. So this one's gap may be false too, and its energy and structure are less sure than usual."]}}, "run_times": {"this_calculation": ["r²SCAN single point, 9 runs: from 15 s (12 atoms, 250 k-points, light settings) to 1.7 min (12 atoms, 432 k-points, spin-polarised) on 4 vCPUs (Intel Xeon), summing to 7.5 min.", "r²SCAN single point, 11 runs (spin-polarised): from 12 s (24 atoms, 5×5×5 k-mesh, light settings) to 87 s (24 atoms, 128 k-points, light settings) on 16 vCPUs, summing to 7.6 min.", "r²SCAN relaxation, 3 runs (spin-polarised): from 39 s (24 atoms, 4×4×4 k-mesh, 5 steps) to 96 s (12 atoms, 250 k-points, 7 steps) on 16 vCPUs (Intel Xeon), summing to 3.7 min.", "B3LYP single point, with its SCF unconverged, 2 runs (24 atoms, 3×3×3 k-mesh, spin-polarised): 4.5 min each on 16 vCPUs (Intel Xeon).", "PBEsol+U single point, 12 runs (spin-polarised): from 6 s to 2.7 min (both of those: 12 atoms, 3×3×3 k-mesh) on 4 vCPUs (Intel Xeon), summing to 11 min.", "PBEsol+U search for the lowest filling of the orbitals, 2 runs (spin-polarised, light settings): 2.0 min (24 atoms, 2×2×2 k-mesh) and 3.5 min (12 atoms, 3×3×3 k-mesh) on 4 vCPUs (Intel Xeon).", "B3LYP single point, 4 runs (spin-polarised): from 88 s to 6.0 min (both of those: 12 atoms, 54 k-points) on 16 vCPUs, summing to 14 min.", "B3LYP relaxation, 2 runs (spin-polarised): 12 min (12 atoms, 54 k-points, 5 steps) and 12 min (24 atoms, 3×3×3 k-mesh, 6 steps) on 16 vCPUs (Intel Xeon).", "r²SCAN single point with band energies, 2 runs (24 atoms, 98 k-points, spin-polarised): 41 s (bands at 71 k-points) and 65 s (bands at 55 k-points) on 16 vCPUs (Intel Xeon).", "B3LYP single point with band energies (24 atoms, 16 k-points, bands at 5 k-points, spin-polarised): 5.8 min on 16 vCPUs (AMD EPYC).", "Together these used 19 vCPU-hours."]}}